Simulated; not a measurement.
{"material": "amorphous SiO₂/largely crystalline HfO₂ with an oxide layer of 50% Gd and 50% Yb", "family": "dipole layers between amorphous silica and largely crystalline hafnia", "design": {"dopant": "Gd", "codopant": "Yb", "share": 50}, "added_cations_1e14_per_cm2": {"Gd": 3.63, "Yb": 3.63}, "method": "Learned potentials made this structure. NEP89 quenched the two films, and PET-MAD relaxed them, and then, with every mass set to 25 u, melted the middle of the stack at 5000 K, held it at 3200 K for 4.5 ps, cooled it to 1400 K in 9 ps and then to 100 K, and relaxed it. r²SCAN in VASP at 420 eV (PAW, Γ point, dipole correction) then relaxed it for up to 12 steps, towards 0.12 eV/Å. Atoms tagged 0 stayed where the potentials put them, and those tagged 2 moved as one body. A threshold shift is the vacuum step of a blank, which is the same stack with a layer of HfO₂, less this stack's. The learned potential is poor for open 4f shells, so it melted Y in place of Gd, and only the DFT relaxation tells the two apart. There Gd is trivalent, with its 4f electrons held in the core, so their levels are left out of the gap. The learned potential is poor for open 4f shells, so it melted Lu in place of Yb, and only the DFT relaxation tells the two apart. There Yb is trivalent, with its 4f electrons held in the core, so their levels are left out of the gap. Our DFT code has no PAW file of Eu, Gd or Yb with 4f in the core, so VASP calculated these cells. The undoped ones are our DFT code's.", "check_against_measurements": "This method missed its check: for six elements, differences between mean shifts were 0.32 V off, where 0.25 was allowed and predicting no change gives 0.44. That supports a large change's direction, and not its size. The other quantities are unchecked. Measured with Gd alone, in other stacks: about −0.35 V from a cap of unknown dose, though +0.11 V without the gate's silicon overlayer (Caraveo-Frescas et al., Applied Physics Letters, 2012). No measured shift was compared for Yb.", "limits": "There is no silicon channel, gate metal or fixed charge, and the layer was put at the interface by hand. The potentials have no explicit long-range electrostatics. PET-MAD's energies favour large dipoles more than r²SCAN's do, so it probably exaggerates differences between layers. The slab's free faces can set its gap. The melt's height is fixed by an assumed volume for each oxide, which the added thickness mostly repeats.", "note": "This is one small glass. Its step scatters from glass to glass by 0.6 to 1.2 V, depending on the layer, so only the mean of many is a prediction. A state's shares are of its weight inside VASP's PAW spheres, and another division would give other shares.", "zero_of_the_shifts": "The blank only adds HfO₂ to HfO₂, which should shift nothing, yet its vacuum step lies 0.26 ± 0.05 V from that of the stack with no layer, for an unknown cause. So the zero of these shifts is unsure by about that much, and those from the blank were mostly more negative than the measured ones.", "threshold_shift_of_all_cells_V": {"mean": -0.424, "standard_error": 0.083, "cells": 128, "mean_from_the_stack_with_no_layer": -0.159}, "r2SCAN": {"vacuum_step_hafnia_less_silica_eV": -1.744, "slab_gap_eV": 3.801, "highest_filled_state_shares": {"O": 0.98, "Si": 0.02, "Hf": 0.0, "Yb": 0.0, "Gd": 0.01}, "lowest_empty_state_shares": {"O": 0.14, "Si": 0.0, "Hf": 0.86, "Yb": 0.0, "Gd": 0.0}, "threshold_shift_V": -0.641, "largest_force_left_eV_per_angstrom": 0.116, "dopants": {"Gd": {"effective_coordination_number": 4.73, "oxygen_bond_angstrom": 2.271, "share_of_its_oxygens_on_Si": 0.76, "share_of_its_oxygens_on_Hf": 0.24}, "Yb": {"effective_coordination_number": 5.37, "oxygen_bond_angstrom": 2.208, "share_of_its_oxygens_on_Si": 0.58, "share_of_its_oxygens_on_Hf": 0.47}}, "Si_O_Si_bridges": 39, "oxygens_on_one_Si": 18, "O_O_bonds": 0}, "structure_from_the_learned_potentials": {"cell_angstrom": [10.5, 10.5, 29.0], "elements": "O Si Si Si O O O Si O O O Si Si O Si O Si Si Si O Si O O Si O O O Si Si O O O O O Si O O Si O O Si O O O O Si O O Si O O O O Si O Si O O O Si Si O O Si O O O O O O O O Hf O O Hf O O O O Hf O O Hf Hf O Hf O O O Hf O Hf O O O O O Hf O Hf O O O Hf O O Hf O O Hf Hf O O Hf O O O O Hf Hf O O O O Hf O Hf O O Hf O O O Hf O O O Hf O Hf O O Hf O Yb O O O O Yb Gd Gd Gd O O O O Yb O O Gd Yb O", "tags": "11100011111001000110111001011001110001011000001100101011000001110010000121212211121221122211111221212111221211112122221122111122221211222222112111111111111111111111", "positions_angstrom": [[10.449, 2.583, 11.915], [5.117, 5.095, 10.831], [6.336, 7.374, 9.118], [1.159, 3.825, 5.89], [6.919, 7.622, 5.906], [6.469, 1.469, 6.128], [10.283, 4.379, 9.943], [9.457, 3.543, 11.097], [8.192, 0.537, 15.205], [7.232, 0.749, 11.107], [1.702, 7.404, 12.18], [8.874, 3.632, 6.216], [10.361, 4.846, 8.391], [4.82, 10.286, 18.625], [3.841, 4.795, 5.694], [1.033, 4.197, 7.477], [7.846, 0.888, 6.805], [8.151, 1.228, 9.914], [4.385, 9.61, 9.972], [4.77, 3.497, 5.295], [8.132, 4.551, 13.822], [9.734, 0.794, 9.942], [7.554, 6.04, 14.223], [8.081, 8.376, 6.79], [1.217, 0.791, 8.127], [8.784, 4.485, 12.322], [1.856, 8.238, 7.308], [6.556, 0.199, 15.492], [0.441, 10.468, 9.33], [8.982, 2.022, 6.509], [10.392, 9.069, 8.76], [5.556, 4.255, 12.138], [6.289, 6.114, 10.208], [3.227, 2.239, 12.543], [2.26, 1.358, 7.024], [3.602, 4.779, 7.293], [3.718, 9.927, 8.518], [9.691, 0.064, 15.739], [2.317, 4.683, 5.102], [8.284, 2.857, 10.188], [2.132, 8.936, 11.608], [7.567, 8.204, 8.349], [1.594, 2.268, 5.876], [10.159, 4.002, 5.264], [4.715, 6.122, 5.373], [6.066, 3.047, 6.178], [3.896, 6.079, 11.326], [3.324, 8.564, 10.648], [0.318, 7.854, 7.784], [0.245, 6.421, 8.557], [1.209, 10.055, 10.776], [8.157, 9.908, 6.249], [3.59, 6.765, 13.938], [4.162, 3.597, 8.236], [0.206, 10.35, 14.498], [2.896, 3.391, 13.578], [7.372, 3.883, 5.654], [3.384, 2.216, 7.837], [7.768, 0.681, 8.39], [3.17, 9.232, 7.141], [5.41, 7.195, 6.382], [4.352, 4.082, 9.764], [9.564, 9.173, 16.597], [2.906, 6.309, 12.549], [5.585, 6.609, 7.898], [2.811, 0.039, 6.248], [5.666, 8.646, 9.822], [9.612, 7.793, 6.663], [8.996, 4.578, 7.538], [4.389, 8.449, 6.45], [5.712, 3.369, 7.75], [1.87, 6.856, 18.319], [4.264, 0.03, 23.469], [1.868, 5.263, 20.253], [5.736, 0.031, 22.084], [2.998, 0.26, 19.532], [2.971, 8.788, 23.842], [8.256, 7.03, 21.89], [1.863, 9.014, 16.697], [7.165, 8.675, 20.17], [0.495, 1.869, 18.452], [8.259, 3.53, 21.891], [9.676, 5.246, 19.934], [4.264, 3.531, 23.472], [6.848, 5.284, 22.376], [4.832, 7.409, 18.706], [0.654, 5.206, 18.419], [5.731, 7.032, 22.082], [0.165, 1.78, 23.892], [0.164, 8.782, 23.895], [5.863, 1.682, 18.634], [7.099, 5.282, 20.146], [8.437, 3.553, 19.743], [6.538, 9.217, 16.25], [7.138, 3.539, 18.097], [3.01, 0.032, 21.884], [5.412, 8.78, 23.898], [2.253, 8.847, 19.96], [9.516, 3.53, 23.473], [1.837, 3.509, 18.453], [1.597, 5.285, 22.37], [1.767, 1.774, 20.271], [0.22, 10.404, 18.827], [2.338, 9.728, 12.99], [1.601, 1.783, 22.369], [0.48, 7.034, 22.08], [7.313, 6.986, 18.016], [6.851, 1.781, 22.378], [1.524, 4.817, 16.474], [6.985, 2.03, 20.259], [6.22, 8.865, 18.292], [8.506, 6.898, 19.721], [5.736, 3.532, 22.085], [3.994, 3.738, 14.711], [1.6, 8.783, 22.368], [0.485, 0.032, 22.079], [0.162, 5.282, 23.895], [5.409, 5.282, 23.898], [9.756, 3.56, 18.021], [3.287, 3.496, 19.845], [9.514, 7.032, 23.472], [8.262, 0.025, 21.892], [0.022, 6.984, 14.87], [9.742, 8.467, 19.857], [4.33, 1.762, 20.049], [8.864, 10.333, 19.885], [3.008, 3.533, 21.888], [9.518, 0.029, 23.471], [8.222, 5.284, 23.846], [8.225, 1.783, 23.847], [0.631, 8.522, 18.094], [2.968, 5.287, 23.841], [7.484, 0.113, 18.497], [9.271, 4.203, 14.993], [6.849, 8.781, 22.375], [3.004, 7.041, 21.886], [0.483, 3.534, 22.08], [2.972, 1.784, 23.841], [4.261, 7.033, 23.47], [5.412, 1.781, 23.898], [3.189, 6.935, 19.783], [6.255, 1.444, 16.556], [8.222, 8.781, 23.848], [5.809, 5.329, 18.328], [7.006, 3.493, 14.341], [2.924, 3.11, 16.578], [5.549, 5.538, 16.436], [4.504, 0.408, 10.849], [1.646, 2.812, 14.496], [4.54, 3.359, 18.062], [8.155, 2.747, 16.259], [5.569, 1.566, 12.273], [1.651, 8.463, 14.715], [1.177, 1.163, 12.865], [4.373, 5.206, 19.812], [2.206, 4.822, 12.959], [5.761, 0.41, 14.137], [2.423, 1.191, 17.791], [0.663, 4.983, 14.662], [9.534, 1.808, 19.922], [9.868, 6.776, 17.791], [8.594, 7.232, 15.974], [5.41, 5.335, 14.392], [10.026, 1.406, 16.619]]}, "structure_after_r2SCAN": {"cell_angstrom": [10.5, 10.5, 29.0], "elements": "O Si Si Si O O O Si O O O Si Si O Si O Si Si Si O Si O O Si O O O Si Si O O O O O Si O O Si O O Si O O O O Si O O Si O O O O Si O Si O O O Si Si O O Si O O O O O O O O Hf O O Hf O O O O Hf O O Hf Hf O Hf O O O Hf O Hf O O O O O Hf O Hf O O O Hf O O Hf O O Hf Hf O O Hf O O O O Hf Hf O O O O Hf O Hf O O Hf O O O Hf O O O Hf O Hf O O Hf O Yb O O O O Yb Gd Gd Gd O O O O Yb O O Gd Yb O", "tags": "11100011111001000110111001011001110001011000001100101011000001110010000121212211121221122211111221212111221211112122221122111122221211222222112111111111111111111111", "positions_angstrom": [[10.209, 2.737, 12.0], [5.098, 5.176, 10.726], [6.341, 7.403, 9.101], [1.159, 3.825, 5.89], [6.919, 7.622, 5.906], [6.469, 1.469, 6.128], [10.272, 4.373, 9.928], [9.317, 3.639, 11.03], [8.072, 0.569, 14.859], [7.306, 0.774, 11.136], [1.578, 7.468, 11.838], [8.874, 3.632, 6.216], [10.361, 4.846, 8.391], [4.688, 10.348, 18.188], [3.841, 4.795, 5.694], [1.033, 4.197, 7.477], [7.846, 0.888, 6.805], [8.154, 1.248, 9.895], [4.474, 9.705, 9.934], [4.77, 3.497, 5.295], [7.88, 4.671, 13.575], [9.757, 0.855, 9.946], [7.226, 6.133, 13.917], [8.081, 8.376, 6.79], [1.217, 0.791, 8.127], [8.622, 4.691, 12.121], [1.856, 8.238, 7.308], [6.449, 0.225, 15.157], [0.417, 10.489, 9.28], [8.982, 2.022, 6.509], [10.392, 9.069, 8.76], [5.509, 4.389, 12.062], [6.316, 6.151, 10.182], [3.072, 2.29, 12.188], [2.26, 1.358, 7.024], [3.602, 4.779, 7.293], [3.718, 9.927, 8.518], [9.568, 0.117, 15.397], [2.317, 4.683, 5.102], [8.199, 2.898, 10.098], [2.15, 9.003, 11.492], [7.567, 8.204, 8.349], [1.594, 2.268, 5.876], [10.159, 4.002, 5.264], [4.715, 6.122, 5.373], [6.066, 3.047, 6.178], [3.85, 6.162, 11.122], [3.469, 8.688, 10.714], [0.318, 7.854, 7.784], [0.245, 6.421, 8.557], [1.262, 10.113, 10.66], [8.157, 9.908, 6.249], [3.343, 6.827, 13.68], [4.162, 3.597, 8.236], [0.093, 10.372, 14.184], [2.754, 3.448, 13.211], [7.372, 3.883, 5.654], [3.384, 2.216, 7.837], [7.768, 0.681, 8.39], [3.17, 9.232, 7.141], [5.41, 7.195, 6.382], [4.35, 4.084, 9.752], [9.483, 9.238, 16.273], [2.741, 6.368, 12.243], [5.585, 6.609, 7.898], [2.811, 0.039, 6.248], [5.72, 8.699, 9.798], [9.612, 7.793, 6.663], [8.996, 4.578, 7.538], [4.389, 8.449, 6.45], [5.712, 3.369, 7.75], [1.746, 6.921, 17.872], [4.158, 0.111, 22.997], [1.735, 5.344, 19.804], [5.631, 0.112, 21.612], [2.864, 0.324, 19.036], [2.866, 8.868, 23.369], [8.151, 7.11, 21.418], [1.798, 9.189, 16.485], [7.04, 8.745, 19.738], [0.374, 1.972, 18.031], [8.154, 3.611, 21.419], [9.546, 5.32, 19.508], [4.159, 3.611, 23.0], [6.743, 5.364, 21.904], [4.704, 7.499, 18.337], [0.519, 5.294, 17.988], [5.626, 7.112, 21.61], [0.06, 1.861, 23.42], [0.059, 8.862, 23.423], [5.724, 1.742, 18.22], [6.982, 5.366, 19.718], [8.317, 3.644, 19.299], [6.445, 9.24, 15.89], [7.0, 3.632, 17.676], [2.905, 0.112, 21.412], [5.306, 8.86, 23.425], [2.091, 8.91, 19.538], [9.411, 3.611, 23.0], [1.697, 3.612, 18.023], [1.492, 5.366, 21.898], [1.664, 1.86, 19.811], [0.132, 10.516, 18.441], [2.315, 9.754, 12.89], [1.496, 1.863, 21.897], [0.375, 7.114, 21.607], [7.167, 7.04, 17.606], [6.746, 1.861, 21.905], [1.342, 4.911, 16.036], [6.872, 2.113, 19.808], [6.088, 8.917, 17.907], [8.395, 6.977, 19.285], [5.631, 3.612, 21.613], [3.879, 3.802, 14.316], [1.495, 8.864, 21.896], [0.38, 0.113, 21.606], [0.057, 5.363, 23.423], [5.304, 5.363, 23.426], [9.625, 3.643, 17.602], [3.153, 3.545, 19.393], [9.408, 7.112, 23.0], [8.157, 0.105, 21.42], [-0.101, 7.02, 14.499], [9.603, 8.573, 19.457], [4.189, 1.807, 19.599], [8.758, 10.445, 19.444], [2.903, 3.614, 21.416], [9.413, 0.109, 22.999], [8.117, 5.364, 23.374], [8.12, 1.864, 23.375], [0.509, 8.609, 17.784], [2.863, 5.368, 23.369], [7.36, 0.181, 18.086], [8.989, 4.514, 14.83], [6.744, 8.862, 21.903], [2.899, 7.121, 21.414], [0.378, 3.614, 21.608], [2.867, 1.864, 23.368], [4.156, 7.113, 22.998], [5.307, 1.861, 23.426], [3.052, 7.002, 19.338], [6.136, 1.492, 16.186], [8.117, 8.861, 23.376], [5.663, 5.389, 17.955], [6.929, 3.436, 14.035], [2.787, 3.226, 16.171], [5.235, 5.638, 16.112], [4.633, 0.583, 10.655], [1.544, 2.886, 14.19], [4.42, 3.421, 17.669], [8.032, 2.802, 15.901], [5.599, 1.768, 12.144], [1.589, 8.459, 14.536], [1.04, 1.173, 12.603], [4.218, 5.276, 19.382], [2.06, 4.873, 12.59], [5.607, 0.394, 13.833], [2.314, 1.329, 17.348], [0.428, 4.992, 14.236], [9.416, 1.91, 19.486], [9.733, 6.873, 17.448], [8.458, 7.292, 15.589], [5.133, 5.524, 14.087], [9.898, 1.484, 16.238]]}, "run_times": ["melt and quench of 2 cells with the learned potential PET-MAD, 64 runs (164 atoms): 2,868 to 4,470 s each on 4 vCPUs (AMD EPYC, Intel Xeon).", "r²SCAN relaxation in VASP, 128 runs (164 atoms): 917 to 5,126 s each on 16 vCPUs (AMD EPYC, Intel Xeon).", "HSE06 single point in VASP, 4 runs (164 atoms): 1,371 to 2,022 s each on 16 vCPUs (AMD EPYC, Intel Xeon)."]}